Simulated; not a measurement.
{"formula": "Rb3LiCr2O8", "space_group": "P-3m1", "property": "refractive index and optical absorption", "method": {"name": "r²SCAN by independent particles, moved to HSE06's gap, without excitons, local fields, phonons or spin–orbit coupling", "program": "dft", "known_error": "In our tests on 54 crystals with direct gaps over 1.2 eV, it missed the refractive index measured below the gap by 3% on average, while Abbe numbers were about a quarter too high, and absorption near the edge was often only half the measured."}, "notes": ["The chromate ion also absorbs light below this gap, by an excitation within the ion, so the gap is no edge of absorption. The onsets and the Abbe number are then too high, and the index too low.", "The onsets share the error of HSE06's gap. We have no test on chromates, and in our tests on 35 oxides of other early transition metals with wide gaps, HSE06 lay 1.0 eV above the measured edge of absorption on average.", "The remaining notes are on the crystal's structure and ground state.", "In a chromate or an alkali metal's vanadate, the gap in r²SCAN can be too wide, as four were by 15 to 23% in our tests."], "values": {"refractive_index_at_long_wavelengths": 1.87, "electronic_permittivity": 3.51, "refractive_index_at_589_nm": 1.93, "refractive_index_at_589_nm_by_polarisation": {"across c": 1.92, "along c": 1.95}, "birefringence_at_long_wavelengths": 0.026, "birefringence_at_589_nm": 0.028, "abbe_number": 20, "onset_of_direct_absorption_at_1_per_μm_eV": 4.49, "onset_above_band_gap_eV": 0.02, "onset_of_direct_absorption_at_10_per_μm_eV": 4.58, "direct_absorption_at_589_nm_per_μm": 0, "efficiency_of_an_ideal_solar_cell_0.5_μm_thick_by_direct_absorption_percent": 0.0}, "structure": {"cell": {"a": 5.836, "c": 7.677}, "sites": [["Rb", "1a", 0, 0, 0], ["Rb", "2d", "1/3", "2/3", 0.3271], ["Li", "1b", 0, 0, 0.5], ["Cr", "2d", "1/3", "2/3", 0.7541], ["O", "2d", "1/3", "2/3", 0.9654], ["O", "6i", 0.18, 0.82, 0.6799]], "relaxed_in": "r²SCAN", "starting_structure": "a calculated one from the Alexandria database"}, "ground_state": {"method": "r²SCAN", "program": "dft", "energy_above_hull_meV_per_atom": 24, "magnetic_order": "none"}, "notes_on_the_results": {"notes": ["Every transition is moved up by 1.17 eV, which makes the least direct gap 4.47 eV, as in HSE06. That is also its band gap.", "The transition across r²SCAN's least direct gap, at M, is forbidden or nearly so: its Kane energy 2|p|²/m is under 0.01 eV. The first transition at that point whose mean Kane energy is 1 eV or more lies 2.85 eV higher.", "The polarisations' onsets lie close together: their spread, from where one reaches 1 per μm to where all do, is 0.05 eV.", "Up to 11 eV, the mean ε₂, smoothed by 0.1 eV, has 5 peaks, of which the lowest in energy and the most prominent are 6.6 at 4.9 eV, 4.7 at 6.7 eV, 5.2 at 7.8 eV and 3.1 at 9.6 eV."]}, "run_times": {"this_property": ["HSE06 single point with band energies (14 atoms, 36 k-points, bands at 3 k-points): 16 s on 16 vCPUs (Intel Xeon).", "r²SCAN single point with independent-particle optics (14 atoms, 100 k-points, 110 bands, k·p interpolation between the k-points): 45 s on 4 vCPUs (Intel Xeon).", "r²SCAN single point with independent-particle optics (14 atoms, 100 k-points, 1 k-point for the optics, 34 empty bands): 16 s on 4 vCPUs (Intel Xeon).", "Together these used 8.3 vCPU-minutes."]}}